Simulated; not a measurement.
{"formula": "Hg(NO3)(OH)", "space_group": "P2_1/c", "property": "effective masses", "method": {"name": "r²SCAN+rVV10 without spin–orbit coupling or phonons, as the bare bands' conductivity masses, averaged over each edge's carriers at 300 K", "program": "The DFT code and BoltzTraP2 26.3.1", "known_error": "We have no test on bands as narrow as its holes', whose masses depend strongly on the functional, and whose real carriers often hop as small polarons, while in our tests the electrons' masses of 12 semiconductors were 8% off HSE06's."}, "notes": ["A carrier's mass is the harmonic mean over directions.", "The distance to the next band is the least at one k-point, among the states within 0.1 eV of the edge.", "Spin–orbit coupling on its heavy atoms can change the masses markedly.", "The remaining notes are on the crystal's structure and ground state.", "The gap in r²SCAN+rVV10 is typically 20 to 30% too narrow, by our tests."], "structure": {"cell": {"a": 6.517, "b": 7.163, "c": 7.621, "beta": 114.42}, "sites": [["Hg", "4e", 0.004, 0.1311, 0.2725], ["N", "4e", 0.4135, 0.159, 0.0811], ["H", "4e", 0.2754, 0.6358, 0.9502], ["O", "4e", 0.1095, 0.6305, 0.9024], ["O", "4e", 0.213, 0.1049, 0.0384], ["O", "4e", 0.4266, 0.5722, 0.2977], ["O", "4e", 0.4434, 0.2005, 0.4961]], "relaxed_in": "r²SCAN+rVV10", "starting_structure": "a calculated one from the Materials Project"}, "values": {"electron_mass_mₑ": 0.66, "electron_masses_by_direction_mₑ": {"along b": 0.55, "at 13° from the normal to the bc plane": 0.6, "at 13° from c": 0.96}, "electron_density_of_states_mass_mₑ": 0.67, "effective_density_of_conduction_states_at_300_K_per_cm3": 1.4e+19, "conduction_bottom_at": "Γ", "distance_to_the_next_conduction_band_eV": 1.18, "hole_mass_mₑ": 8.9, "hole_masses_by_direction_mₑ": {"at 5° from the normal to the bc plane": 4.2, "along b": 15, "at 5° from c": 32}, "hole_density_of_states_mass_mₑ": 15, "effective_density_of_valence_states_at_300_K_per_cm3": 1.4e+21, "valence_top_at": "Γ", "distance_to_the_next_valence_band_eV": 0.0}, "ground_state": {"method": "r²SCAN+rVV10", "program": "dft", "energy_above_hull_meV_per_atom": 0, "magnetic_order": "none"}, "run_times": {"this_property": ["r²SCAN+rVV10 single point with band energies, 5 runs (28 atoms, 36 k-points): from 11 s (bands at 56 k-points) to 36 s (bands at 291 k-points) on 16 vCPUs (AMD EPYC), summing to 2.0 min.", "BoltzTraP2, band interpolation and Boltzmann transport (28 atoms, 7 bands, 559 irreducible k-points): 5 s on 4 vCPUs (Intel Xeon).", "Together these used 32 vCPU-minutes."]}}